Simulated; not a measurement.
{"formula": "Sc3Zr3TiN8", "space_group": "R-3m", "property": "orbital make-up of the electronic states", "method": {"name": "r²SCAN, with Löwdin's projections of the states", "program": "our DFT code", "known_error": "In our tests on 61 crystals, our DFT code and VASP agreed within 0.05 eV on a centre and 1 point on a share nine times in ten, but another choice of orbitals often changes a share by 10 to 60% of itself, and typically moves a centre by 0.1 eV, or by 0.3 for an early metal's d and 0.7 for a metal's p."}, "notes": ["Our DFT code projects the states on free atoms' orbitals, made orthogonal by Löwdin's method, and our own script averages over energy, so counts and shares are approximate.", "A shell's centre is the mean energy of the middle 80% of its filled states, over all its element's atoms, and its marks are the means around their 10% and 90% points. Its count includes its share of the bonds, so a formally empty shell has one too.", "What a shell has below the lowest energy that is counted, as in the 2s bands of N, O and F, is left out, so its count can be short.", "Energies are from the Fermi level, and states are counted down to −12 eV. A shell may have gaps between its marks, so its centre is a mean and needn't be a level. Weight in a distant band can pull a mark far out, and the centre too.", "Densities of states are of both spins, and are converged to about 5%, except beside narrow peaks and in dips. Those at the Fermi level are averaged over about 0.1 eV, so beside a steep edge they take in its tail.", "The rest of the states lies in shells that aren't named, such as most elements' outer s, or in no orbital, as between the atoms. Most metals' empty p shells aren't projected on, so their neighbours' counts and shares take in part of that weight.", "The d shell of Sc is wide enough to take in part of the neighbours' states, so its weight in the filled states and at the Fermi level can be too high."], "values": {"filled_shells": {"Sc 3d": {"electrons_per_atom": 1.4, "centre_eV": -3.56, "lower_mark_eV": -5.3, "upper_mark_eV": -1.3}, "Zr 4d": {"electrons_per_atom": 2.1, "centre_eV": -4.1, "lower_mark_eV": -5.6, "upper_mark_eV": -1.7}, "Ti 3d": {"electrons_per_atom": 2.2, "centre_eV": -3.79, "lower_mark_eV": -5.2, "upper_mark_eV": -2.6}, "N 2p": {"electrons_per_atom": 4.2, "centre_eV": -3.68, "lower_mark_eV": -5.3, "upper_mark_eV": -1.9}}, "states_at_the_fermi_level_per_eV_per_atom": 0.12, "mean_states_per_eV_per_atom_in_ranges_from_the_fermi_level": {"−1.5 to 0 eV": 0.11, "−0.3 to 0 eV": 0.11, "0 to 0.3 eV": 0.13, "0 to 1.5 eV": 0.21}, "shares_at_the_fermi_level_percent": {"Zr 4d": 42, "Sc 3d": 34, "N 2p": 18, "Ti 3d": 4, "the rest": 2}, "states_at_the_fermi_level_per_eV_per_atom_of_its_element": {"Sc 3d": 0.2, "Zr 4d": 0.25, "Ti 3d": 0.075, "N 2p": 0.04}}, "structure": {"cell": {"a": 6.345, "c": 15.537}, "sites": [["Sc", "9d", 0.5, 0, 0.5], ["Zr", "9e", 0.5, 0, 0], ["Ti", "3a", 0, 0, 0], ["N", "6c", 0, 0, 0.2499], ["N", "18h", 0.1566, 0.8434, 0.0766]], "relaxed_in": "r²SCAN", "starting_structure": "a calculated one from the Alexandria database"}, "ground_state": {"method": "r²SCAN", "program": "our DFT code", "energy_above_hull_meV_per_atom": 53, "magnetic_order": "none"}, "notes_on_the_results": {"notes": ["Within 1.5 eV of the Fermi level the density of states, per eV and atom and averaged over about 0.1 eV, is highest (0.46) at the upper end of that range. Within 1.5 eV of the Fermi level it is lowest (0.013) at −0.90 eV."]}, "run_times": {"this_property": ["Our DFT code, r²SCAN single point with density of states (15 atoms, 7×7×7 k-mesh, 13×13×13 k-mesh for the density of states): 22 s on 16 vCPUs (AMD EPYC)."]}}